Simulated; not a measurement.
{"formula": "Pt9Sn2Ge", "space_group": "P4/mmm", "property": "Bader charges", "method": {"name": "r²SCAN, with Bader's analysis of the density", "program": "our DFT code", "known_error": "In our tests on over 100 crystals, our DFT code's and VASP's mean charges of an element differed by 0.01 e in the median, and by about 0.3 e at most, in perchlorates, where our DFT code's match a calculation with all the electrons."}, "notes": ["Sites are numbered by element in the order of the structure's list, and are given only where an element's atoms differ by 0.05 e or more.", "A Bader charge is not an oxidation state: in a salt it's usually smaller, and in an alloy it also counts how the atoms share the space.", "Our own script averages the atoms' charges, and gives any maximum of the density on a bond between two like atoms of a non-metal or metalloid to those atoms.", "Electrons between the atoms, as in an electride, count as an atom's unless the density has a maximum there.", "The values leave out spin–orbit coupling."], "structure": {"cell": {"a": 4, "c": 11.957}, "sites": [["Pt", "1a", 0, 0, 0], ["Pt", "2e", 0, 0.5, 0.5], ["Pt", "2g", 0, 0, 0.3302], ["Pt", "4i", 0, 0.5, 0.1603], ["Sn", "2h", 0.5, 0.5, 0.3307], ["Ge", "1c", 0.5, 0.5, 0]], "relaxed_in": "r²SCAN", "starting_structure": "a calculated one from the Alexandria database"}, "values": {"mean_charges_e": {"Pt": -0.37, "Sn": 1.25, "Ge": 0.82}, "charges_of_unlike_sites_e": {"Pt1": -0.25, "Pt2": -0.41, "Pt3": -0.43, "Pt4": -0.35}, "mean_basin_volumes_Å3": {"Pt": 16.9, "Sn": 13.5, "Ge": 12.1}}, "ground_state": {"method": "r²SCAN", "program": "our DFT code", "energy_above_hull_meV_per_atom": 48, "magnetic_order": "none"}, "notes_on_the_results": {"notes": ["The remaining notes are on the crystal's structure and ground state.", "Spin–orbit coupling takes the ground state's density of states at the Fermi level from 0.32 to 0.39 per eV per atom."]}, "run_times": {"this_property": ["Our DFT code, r²SCAN single point with Bader charges (12 atoms, 432 k-points): 57 s on 4 vCPUs (Intel Xeon)."]}}